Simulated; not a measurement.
{"material": "perovskite SrZrO₃ with 2 Ba for Sr in 8 formula units, with its cations in a quasi-random order, stress-free", "wanted": "its permittivity, soft modes and gap, as a capacitor's dielectric", "series": ["perovskite SrMO₃ with 2 Ba for Sr in 8 formula units, with its cations in a quasi-random order, stress-free: M changes", "perovskite SrZrO₃ with n times 1 Ba for Sr, with its cations in a quasi-random order, stress-free: the share changes", "perovskite SrZrO₃ with 2 M for Sr in 8 formula units, with its cations in a quasi-random order, stress-free: M changes"], "method": "Plane-wave PAW DFT in VASP 6.6.1 (a patched build, r10), at 0 K and without spin, in a neutral periodic cell, Sr₆Ba₂Zr₈O₂₄. It has a cutoff of 600 eV, mostly the GW potentials, a correction for Pulay stress, and 8 k-points, moved a quarter of a step off Γ. Its cations' order is the one in that cell whose pair correlations are nearest to a random alloy's. The learned potential PET-MAD searched for distortions from 34 shaken starts, and PBEsol relaxed its lowest 3 minima and went on from the lowest. As the cell repeats, its added Ba atoms form endless rows of sites under 4 Å apart. Each functional relaxed the atoms and the lattice itself, and went on downhill wherever a vibration at Γ was unstable, alone or with a strain, whose stiffness was taken from the learned potential. So only distortions with this cell's period were tried. Force constants are by central differences: along all 117 directions in PBEsol, and along the soft and polar ones (19 in r²SCAN+rVV10 and 19 in the LDA) in the others, with PBEsol's between the rest. Optical permittivities and Born charges are by perturbation theory, which VASP doesn't have for meta-GGAs. So each permittivity that is labelled r²SCAN+rVV10 has that functional's structure and forces, but PBEsol's optical part and Born charges on that structure. For fields of 1 MV/cm, the atoms are relaxed at fixed strain under the field's forces on their zero-field Born charges, with the symmetry that the field leaves. Gaps are on a finer mesh through Γ. A hybrid's is for the r²SCAN+rVV10 structure, as PBEsol's gap there plus the hybrid's change from it on a coarse mesh. The dielectric-dependent hybrid is PBE0 with its share of exact exchange set to 1 over PBEsol's mean optical permittivity there.", "definitions": "Permittivities are relative and at fixed strain, for one domain with classical ions at 0 K, and have no part from moving walls, hopping defects or carriers. a, b and c are the conventional axes of the ideal perovskite structure, as this cell deforms them. Where it shears them, values along a, b and c are along the three perpendicular directions that lie nearest to them. A mean is a third of the trace. A numerical range is for every force constant being 0.1 eV/Å² stiffer or softer, and a permittivity is given as over a value where a direction that carries a dipole is too flat to resolve. The permittivity between two fields is the change in electric displacement over the change in field, each applied to the relaxed cell. An axis's soft mode is the lowest transverse vibration that gives at least a tenth of the ions' permittivity along it, or else the one that gives most. Where several give about a tenth, a slight change in the forces can change which that is. A negative frequency is an imaginary one. A polar distortion is one that allows a polarisation which the ions on their ideal sites wouldn't, and may be only a dopant's off-centring. Shifts are from the nearest ideal sites, less the anions' mean shift. Their polarisation has no part from the electrons, and includes that of the atoms that move around a dopant or vacancy, which isn't ferroelectricity. Space groups hold within 0.012 Å, and coordinations are Hoppe's effective ones. A cell's framework is the bonds of the cations on Zr's sites, up to 1.3 times each one's mean length. The cell counts as its phase while it keeps most of the ideal framework's bonds, gains few others, and keeps roughly its shape, so it may be tilted, distorted, or rebuilt around a dopant.", "known_errors": ["Against measurements, where the first method is judged by marks that were set beforehand. In these checks alone, a cell with any polar distortion counts as having a 1/ε of 0, since none of the measured crystals is ferroelectric.", "1/ε of zirconates, hafnates, scandates and like perovskites at room temperature, in r²SCAN+rVV10, PBEsol and the LDA: 22 values are off by a mean 10%, 13% and 11%, or with signs −2.5%, −8% and −2.3% (mark 20%). That passes.", "1/ε between undoped oxides or their axes, in r²SCAN+rVV10, PBEsol and the LDA: 20 changes are off by 23%, 24% and 26% of their mean size (mark 50%); the sign is right in 20, 20 and 20 of 20 (mark 80%). That passes. Scored again afterwards, with each polar cell's own permittivity: 20 changes are off by 24%, 26% and 26% of their mean size; the sign is right in 20, 19 and 20 of 20.", "1/ε with doping or alloying, in rutile, perovskites and MgO, where Al in rutile has only a sign, in r²SCAN+rVV10, PBEsol and the LDA: 7 changes are off by 132%, 122% and 136% of their mean size (mark 50%); the sign is right in 8, 5 and 7 of 10 (mark 80%). That misses. Scored again afterwards, with each polar cell's own permittivity: 7 changes are off by 62%, 72% and 63% of their mean size; the sign is right in 8, 6 and 7 of 10.", "The permittivity in a field has no check against measurements for such oxides.", "Undoped oxides' soft modes at room temperature, in r²SCAN+rVV10, PBEsol and the LDA: 11 values are off by a mean 17%, 27% and 15%, or with signs −14%, −27% and −9% (mark 15%). That misses.", "Undoped oxides' lattice constants at room temperature, in r²SCAN+rVV10, PBEsol and the LDA: 12 values are off by a mean 0.2%, 0.3% and 1.2%, or with signs −0.2%, −0.3% and −1.2% (mark 0.5%). That passes.", "Undoped oxides' optical permittivity, which for the first method is PBEsol's on its structure, in r²SCAN+rVV10, PBEsol and the LDA: 7 values are off by a mean 15%, 16% and 15%, or with signs 15%, 16% and 15% (mark 10%). That misses.", "Undoped oxides' gaps, mostly optical ones, in HSE06, the dielectric-dependent hybrid, r²SCAN+rVV10, PBEsol and the LDA: 18 values are off by a mean 8%, 6%, 29%, 42% and 40%, or with signs −2.6%, 3.0%, −29%, −42% and −40% (mark 10%); 11 changes are off by 38%, 20%, 38%, 48% and 43% of their mean size (mark 50%); the sign is right in 10, 11, 10, 9 and 10 of 11 (mark 80%). That passes.", "A ferroelectric cell's permittivity is that of one frozen domain. So a dopant or strain that makes it more polar can lower it here, and yet raise it at room temperature, by bringing the Curie point nearer. No such permittivity has a check against measurements.", "A finer k-mesh moved a soft mode's force constant by up to 0.1 eV/Å² in rutile, anatase and SrTiO₃, which is about 3% of a permittivity of 100, and 30% of one of 1,000. Equivalent axes can differ by as much. Four cases were repeated whole on finer meshes, which moved their gaps by under 1%.", "In the first 63 repeats in Quantum ESPRESSO, with other potentials, PBEsol's 1/ε differed by a median 3%. Soft crystals differed more: KTaO₃'s permittivity was about 330 here and 2,500 there, and BaO's 109 and 75.", "A doped cell is one arrangement, and not an average over them. So the arrangement, and the cell's shape, can decide the sign of a change, and of a trend with the share.", "The learned potential slightly favours polar forms. Of the first 135 cells that were searched again from another seed, two ended lower, by 1 and 4 meV per formula unit. "], "static_permittivity_along_a_b_c": {"r²SCAN+rVV10": [40.6, 34.3, 38.7], "LDA": [38.8, 32.8, 38.3]}, "mean_static_permittivity": {"r²SCAN+rVV10": 37.9, "LDA": 36.6}, "principal_static_permittivities": {"r²SCAN+rVV10": [32.8, 38.7, 42.1], "LDA": [31.8, 38.3, 39.8]}, "optical_permittivity_along_a_b_c": {"LDA": [4.73, 4.77, 4.72]}, "its_share_of_the_ions'_permittivity": {"r²SCAN+rVV10": [0.12, 0.15, 0.17], "LDA": [0.14, 0.15, 0.19]}, "gap_eV": {"r²SCAN+rVV10": 4.11, "LDA": 3.6, "HSE06": 5.15, "dielectric-dependent hybrid": 5.55}, "dielectric-dependent_hybrid's_share_of_exact_exchange": 0.211, "space_group": {"r²SCAN+rVV10": "P2_1/m", "PBEsol": "P2_1/m", "LDA": "P2_1/m"}, "a_b_c_A": {"r²SCAN+rVV10": [4.122, 4.137, 4.118], "LDA": [4.077, 4.092, 4.07]}, "angles_deg": {"r²SCAN+rVV10": [90.0, 90.0, 90.1], "LDA": [90.0, 90.0, 90.2]}, "volume_per_formula_unit_A3": {"r²SCAN+rVV10": 70.22, "LDA": 67.91}, "mean_polar_shift_of_Zr_along_a_b_c_A": {"r²SCAN+rVV10": [0.0, 0.0, 0.0], "LDA": [0.0, 0.0, 0.0]}, "mean_angle_at_the_anions_that_join_octahedra_deg": {"r²SCAN+rVV10": 159.3, "LDA": 157.5}, "what_explains_them_in_r²SCAN+rVV10": {"by_element": {"Ba": {"mean_bond_A": 2.844, "shortest_bond_A": 2.641, "coordination": 9.6, "largest_shift_A": 0.08}, "Sr": {"mean_bond_A": 2.719, "shortest_bond_A": 2.536, "coordination": 8.4, "largest_shift_A": 0.16}, "Zr": {"mean_bond_A": 2.097, "shortest_bond_A": 2.079, "coordination": 6.0, "largest_shift_A": 0.04}, "O": {"largest_shift_A": 0.45}}, "framework's_bonds": {"ideal": 48, "lost": 0, "new": 0}, "valence_edge": {"over_the_mean_potential_at_the_oxygen_cores_eV": 121.57, "elements'_shares": {"O": 0.96}}, "conduction_edge": {"over_the_mean_potential_at_the_oxygen_cores_eV": 125.68, "elements'_shares": {"Zr": 0.85, "O": 0.07, "Sr": 0.06}}}, "changes": {"from": "perovskite SrZrO₃, stress-free", "1000 over the mean static permittivity": {"r²SCAN+rVV10": -2.7, "LDA": -3.2, "methods_agree_on_the_sign": "yes"}, "the permittivity between fields of ±1 MV/cm along the most polarisable axis": {"r²SCAN+rVV10": 4.6, "LDA": 3.2, "methods_agree_on_the_sign": "yes"}, "the gap, in eV": {"r²SCAN+rVV10": -0.19, "LDA": -0.2, "HSE06": -0.2, "dielectric-dependent hybrid": -0.22, "methods_agree_on_the_sign": "yes"}}, "second_code": {"method": "PBEsol in Quantum ESPRESSO 7.5, with PseudoDojo's norm-conserving potentials at 100 Ry, on VASP's PBEsol structure and k-points. It has its own optical permittivity, Born charges and forces, with the ions free only along VASP's responses to fields. A negative inverse means that this structure is unstable there.", "1000_over_each_principal_static_permittivity": {"VASP": [22.0, 23.4, 27.8], "Quantum ESPRESSO": [21.8, 22.9, 27.7]}, "mean_optical_permittivity": {"VASP": 4.75, "Quantum ESPRESSO": 4.72}, "its_pressure_less_VASP's_GPa": -0.2}, "r²SCAN+rVV10_structure": {"cell_A": [[8.244, -0.005, 0.0], [-0.005, 8.275, 0.0], [0.0, 0.0, 8.235]], "fractional_positions": {"Ba": "0.9942 0.0072 0.0000; 0.0058 0.9928 0.5000", "Sr": "0.9834 0.5098 0.0000; 0.0166 0.4902 0.5000; 0.4902 0.0081 0.0000; 0.5098 0.9919 0.5000; 0.4931 0.5165 0.0000; 0.5069 0.4835 0.5000", "Zr": "0.2538 0.2528 0.2496; 0.2538 0.2528 0.7504; 0.2521 0.7480 0.2498; 0.2521 0.7480 0.7502; 0.7479 0.2520 0.2502; 0.7479 0.2520 0.7498; 0.7462 0.7472 0.2504; 0.7462 0.7472 0.7496", "O": "0.2991 0.2738 0.0000; 0.0010 0.2810 0.2146; 0.2325 0.0010 0.2239; 0.2114 0.2379 0.5000; 0.0010 0.2810 0.7854; 0.2325 0.0010 0.7761; 0.2149 0.7118 0.0000; 0.9990 0.7190 0.2854; 0.2845 0.5008 0.2810; 0.2859 0.7801 0.5000; 0.9990 0.7190 0.7146; 0.2845 0.5008 0.7190; 0.7141 0.2199 0.0000; 0.5011 0.2238 0.2959; 0.7675 0.9990 0.2761; 0.7851 0.2882 0.5000; 0.5011 0.2238 0.7041; 0.7675 0.9990 0.7239; 0.7886 0.7621 0.0000; 0.4989 0.7762 0.2041; 0.7155 0.4992 0.2190; 0.7009 0.7262 0.5000; 0.4989 0.7762 0.7959; 0.7155 0.4992 0.7810"}}, "run_times": ["a search with the learned potential PET-MAD, 3 runs (20 to 40 atoms): 70 to 130 s each on 16 vCPUs (AMD EPYC, Intel Xeon).", "PBEsol permittivity and Born charges by perturbation theory in Quantum ESPRESSO (40 atoms): 1,853 s on 32 vCPUs (Intel Xeon).", "PBEsol forces on displaced atoms in Quantum ESPRESSO, 3 runs (40 atoms): 408 to 549 s each on 32 vCPUs (AMD EPYC)."]}